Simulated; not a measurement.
{"formula": "K2LaCeO4", "space_group": "P2/m", "property": "refractive index and optical absorption", "method": {"name": "r²SCAN+U by independent particles, moved to HSE06's gap, without excitons, local fields, phonons or spin–orbit coupling", "program": "dft", "known_error": "We have no test on magnets, and in our tests on 54 other crystals with direct gaps over 1.2 eV, it missed the refractive index measured below the gap by 3% on average."}, "notes": ["Spin–orbit coupling, which is left out, splits a partly filled f shell, and may change the gap and this spectrum markedly.", "The onsets share the error of HSE06's gap. We have no test on such magnets, and in our tests on 44 magnetic insulators of 3d metals HSE06 missed the measured gap by 0.7 eV on average.", "The remaining notes are on the crystal's structure and ground state.", "In our tests on UO₂, CeO₂ and CeF₃, the gap in r²SCAN+U was about 1 to 3 eV too narrow (against the measured gaps in Chen and Kaltsoyannis, J. Phys. Chem. C 126, 11426, 2022; Lukens et al., Chemical Science, 2023; and Itoh et al., Journal of Luminescence, 2009).", "r²SCAN+U can choose the wrong magnetic order, or give one to a crystal that really has none."], "structure": {"cell": {"a": 6.388, "b": 3.689, "c": 6.57, "beta": 108.93}, "sites": [["K", "1a", 0, 0, 0], ["K", "1e", 0.5, 0.5, 0], ["La", "1f", 0, 0.5, 0.5], ["Ce", "1g", 0.5, 0, 0.5], ["O", "2m", 0.2341, 0, 0.6927], ["O", "2n", 0.2719, 0.5, 0.3073]], "relaxed_in": "r²SCAN+U (U = 1 eV on Ce)", "starting_structure": "a calculated one from the Alexandria database"}, "values": {"refractive_index_at_long_wavelengths": 1.83, "electronic_permittivity": 3.35, "refractive_index_at_589_nm": 1.87, "refractive_index_at_589_nm_by_polarisation": {"perpendicular to the ab plane": 1.8, "along b": 1.9, "along a": 1.9}, "birefringence_at_long_wavelengths": 0.092, "birefringence_at_589_nm": 0.101, "abbe_number": 26, "onset_of_direct_absorption_at_1_per_μm_eV": 2.96, "onset_above_band_gap_eV": 0.17, "onset_of_direct_absorption_at_10_per_μm_eV": 6.09, "direct_absorption_at_589_nm_per_μm": 0, "efficiency_of_an_ideal_solar_cell_0.5_μm_thick_by_direct_absorption_percent": 4.8}, "ground_state": {"method": "r²SCAN+U", "program": "dft", "energy_above_hull_meV_per_atom": 0, "magnetic_order": "antiferromagnetic"}, "notes_on_the_results": {"notes": ["Every transition is moved up by 1.45 eV, which makes the least direct gap 2.80 eV, as in HSE06. That is also its band gap, to within 0.02 eV.", "The transition across r²SCAN+U's least direct gap is weak: its Kane energy 2|p|²/m is 0.04 eV, as a mean over polarisations. That is summed over the 2 transitions within about 0.03 eV of the lowest. No transition at that point up to 3.0 eV higher has a mean Kane energy of 1 eV.", "Some polarisation reaches 1 per μm at 2.92 eV, and at 3.04 eV all of them do, a spread of 0.12 eV. The first polarisation lies nearly perpendicular to the bc plane and the last along b, 90° apart.", "Up to 10 eV, the mean ε₂, smoothed by 0.1 eV, has peaks of 0.27 at 3.7 eV and 4.5 at 8.2 eV.", "Sunlight (AM1.5G) offers 3.1 mA/cm² above the band gap of 2.79 eV, of which a film 500 nm thick on a mirror, with no reflection at its front, absorbs 2.1. With only the radiative loss of a perfect absorber with that gap, a film's efficiency would be 4.8%. That is as uncertain as the absorption near the edge.", "The shift exceeds the gap that it corrects, so the strength of the absorption near the edge is uncertain. Where that absorption is strong, the index is uncertain too, even at long wavelengths. In a magnet one shift for all transitions is crude, and those within an ion's own shell, which colour many such crystals, are missing. r²SCAN+U misplaces the f levels of La and Ce, so the transitions from or to them are unreliable."]}, "run_times": {"this_property": ["HSE06 single point with band energies (16 atoms, 30 k-points, bands at 4 k-points, spin-polarised): 5.5 min on 16 vCPUs (Intel Xeon).", "r²SCAN+U single point with independent-particle optics, 2 runs (16 atoms, 120 k-points, spin-polarised): 38 s (1 k-point for the optics, 71 empty bands) and 17 min (106 empty bands, k·p interpolation between the k-points) on 16 vCPUs (Intel Xeon).", "Together these used 6.1 vCPU-hours."]}}